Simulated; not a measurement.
{"formula": "EuZnB5O10", "space_group": "P2_1/c", "property": "a calculation that gave no result", "of": {"calculation": "magnetocrystalline anisotropy", "settings": {"functional": "r2SCAN", "self-consistent": true}}, "method": {"name": "magnetocrystalline anisotropy, for the crystal as relaxed in r²SCAN", "program": "dft"}, "notes": ["The remaining notes are on the crystal's structure and ground state.", "r²SCAN puts Eu's filled 4f levels too high, which narrows the gap of a compound of divalent Eu or closes it, and its volume can be 5% too small. It also binds trivalent Eu too weakly, by about 0.6 eV for each Eu atom beyond its usual error, in our test against measurement.", "Beside the open 4f shell of trivalent Ce, Eu or Yb, the gap in r²SCAN usually opens at the 4f levels, and was 4 to 8 times too narrow in our tests on five oxides.", "r²SCAN can choose the wrong magnetic order, or give one to a crystal that really has none."], "caution": "The crystal's structure or ground state is in some doubt; see the notes after the results.", "structure": {"cell": {"a": 8.659, "b": 7.607, "c": 12.462, "beta": 131.17}, "sites": [["Eu", "4e", 0.0489, 0.1835, 0.2384], ["Zn", "4e", 0.4832, 0.5883, 0.8749], ["B", "4e", 0.0905, 0.6738, 0.6063], ["B", "4e", 0.1519, 0.6002, 0.9976], ["B", "4e", 0.2751, 0.0304, 0.0542], ["B", "4e", 0.3452, 0.5766, 0.2604], ["B", "4e", 0.4805, 0.1875, 0.9139], ["O", "4e", 0.0248, 0.7273, 0.9824], ["O", "4e", 0.0887, 0.1043, 0.9174], ["O", "4e", 0.1157, 0.5506, 0.8794], ["O", "4e", 0.1988, 0.7092, 0.2314], ["O", "4e", 0.2365, 0.5302, 0.6483], ["O", "4e", 0.3124, 0.5348, 0.1293], ["O", "4e", 0.3175, 0.088, 0.8062], ["O", "4e", 0.3237, 0.6271, 0.5079], ["O", "4e", 0.4273, 0.1517, 0.4315], ["O", "4e", 0.4494, 0.1497, 0.1326]], "relaxed_in": "r²SCAN", "starting_structure": "a measured one from the Crystallography Open Database"}, "ground_state": {"method": "r²SCAN", "program": "dft", "energy_above_hull_meV_per_atom": 0, "magnetic_order": "ferromagnetic", "kind_of_order_is_decided_in_this_method": false}, "notes_on_the_results": {"notes": ["The anisotropy is not settled, since the spins' response to spin–orbit coupling comes out unstable. An unstable response may be the method's fault, or the calculated collinear order may be no minimum.", "The remaining notes are on the crystal's structure and ground state.", "Its Eu has a moment of about 6 μB, which marks it as trivalent, or nearly so. The real trivalent ion has no moment in its ground state, since its orbital moment, which is left out here, cancels its spin. r²SCAN also puts its one empty majority-spin 4f level at or just above the Fermi level, which closes any real gap or makes it far too narrow.", "The magnetic order is undecided, since the lowest states are too close to rank with confidence."]}, "run_times": {"this_calculation": ["r²SCAN single point with force-theorem magnetic anisotropy, stopped by an error, 3 runs (68 atoms, 30 k-points, spin-polarised): 2.9 to 6.5 min each on 16 vCPUs (AMD EPYC), summing to 14 min."]}}